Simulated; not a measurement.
{"formula": "C12H12CdCl2N2O2", "space_group": "P-1", "property": "point defect", "of": {"defect": "S on O's site"}, "method": {"name": "r²SCAN+rVV10 supercell at one k-point, searched from several starting structures in PBEsol, relaxed in VASP, given its energies by single points in our DFT code, corrected for its size, and set against HSE06's band edges", "program": "VASP 6.6.1 for the supercells' structures, with our DFT code for their energies, our DFT code for the band edges and the permittivity, and pydefect 0.10.1 for the correction", "known_error": "This sort of defect wasn't checked systematically, but donors' levels deeper than 0.1 eV were 0.4 eV from measured ones on average, and anion vacancies' 0.6 eV; formation energies were 0.5 eV off for Schottky and Frenkel pairs, nearly all in halides, and a like calculation of neutral oxygen vacancies was 0.8 eV off. All those tests but the oxygen vacancies' had VASP's energies for the supercells, and not our DFT code's. The cells weren't relaxed again in our DFT code, which would usually change the energies only slightly."}, "notes": ["Charges from +2 to −2 were calculated, in a supercell of 124 atoms whose images lie 10.4 Å apart. There, at one mean-value k-point, away from Γ, VASP relaxed 15 defect structures with PBEsol, and then, with r²SCAN+rVV10, the best at each charge that the defect held. A relaxation stops, often at its first step in the second functional, once it is predicted to gain under 4 meV more in the first or 8 meV in the second, and that gain is counted. One that runs out of steps may have up to 50 meV left. The size correction (after Kumagai and Oba) uses a static permittivity of 3.9 to 5.6 by axis.", "The remaining notes are on the crystal's structure and ground state.", "The gap in r²SCAN+rVV10 is typically 20 to 30% too narrow, by our tests."], "caution": "Some of these results are doubtful; see the notes after them.", "structure": {"cell": {"a": 3.853, "b": 7.893, "c": 9.94, "alpha": 84.09, "beta": 82.65, "gamma": 83.68}, "sites": [["N", "2i", 0.0152, 0.2154, 0.8044], ["H", "2i", 0.0288, 0.6018, 0.0533], ["H", "2i", 0.0793, 0.9075, 0.6972], ["H", "2i", 0.1955, 0.5969, 0.766], ["H", "2i", 0.184, 0.41, 0.3173], ["H", "2i", 0.4068, 0.6062, 0.1332], ["H", "2i", 0.3437, 0.7023, 0.5309], ["Cd", "1a", 0, 0, 0], ["C", "2i", 0.0201, 0.5129, 0.7345], ["C", "2i", 0.1206, 0.6152, 0.1507], ["C", "2i", 0.1922, 0.2409, 0.6866], ["C", "2i", 0.2687, 0.9464, 0.6127], ["C", "2i", 0.3564, 0.1147, 0.5943], ["C", "2i", 0.4128, 0.8327, 0.519], ["O", "2i", 0.2223, 0.4048, 0.6365], ["Cl", "2i", 0.4186, 0.178, 0.1001]], "relaxed_in": "r²SCAN+rVV10", "starting_structure": "a measured one from the Crystallography Open Database"}, "values": {"host_band_gap_eV": 3.65, "stable_charges": [0], "transition_levels": [], "formation_energy_with_fermi_level_at_valence_band_top_eV": {"+1": 1.15, "0": 0.92}, "formation_energy_with_fermi_level_in_mid_gap_eV": 0.92, "growth_for_these_energies": {"chemical_potentials_from_elements_at_0_K_eV": {"S": -1.28, "O": -2.56}, "in_equilibrium_with": ["the phases into which the crystal would decompose, in its place", "elemental C", "solid CH₄ from the Materials Project", "solid H₂O from the Materials Project", "solid Cd(NH₃)₂Cl₂ from the Materials Project", "solid CdS from the Materials Project", "solid NH₄Cl from the Materials Project", "solid Cd(OH)Cl from the Materials Project"]}}, "ground_state": {"method": "r²SCAN+rVV10", "program": "our DFT code", "energy_above_hull_meV_per_atom": 215, "magnetic_order": "none"}, "notes_on_the_results": {"notes": ["Aligned by the mean electrostatic potential, HSE06's valence-band top lies 0.42 eV below r²SCAN+rVV10's, and its conduction-band bottom 0.34 eV above r²SCAN+rVV10's, whose gap is 2.88 eV with the supercell's settings. Unless it is said below, a deep level stays put while those edges move, so its depth changes by that edge's shift.", "The formation energies and levels are from single points in our DFT code with r²SCAN+rVV10, at the same k-point, on the structures that VASP relaxed: the perfect cell's and the defect's at charges of +1 and 0. The elements' energies are our DFT code's too, as the chemical potentials are. The structures, the spins and the orbitals that decide which states count are VASP's. So are r²SCAN's own gap and band edges above.", "The defect is neutral at every Fermi level, with no level in the gap. No positive state was found to be stable in the gap (though the crossing (+1/0) lies only 0.23 eV inside the valence band).", "At a charge of 0, it has 2 C at 1.74 to 1.79 Å, where O had 2 C at 1.35 to 1.45 Å, and lies 0.4 Å off the site.", "By these energies the crystal can't form from Cl₂, H₂, N₂ and O₂ at 1000 K and 1 bar (−1.20 eV for Cl, −0.71 eV for H, −1.03 eV for N and −1.10 eV for O), so, of the growths that its competing phases allow, the one that needs the least of those gases is taken, whether or not it is the best. These energies put the crystal 215 meV per atom above its competing phases of other formulas, so it is taken as level with them, which narrows the chemical potentials' range or fixes them.", "No growth is in equilibrium with so unstable a crystal. Its own atoms' chemical potentials are on average 0.22 eV higher than those that are used, and one element's may be many times that, which would shift the formation energies, but not the levels. The supercell's shape and volume were held, and the strain around this S reaches its images, so the formation energies may be too high or too low.", "At a charge of +1, where it isn't stable, the last carriers may be the band's own, which only so small a cell holds near the defect. An electron that might trap itself beside it wasn't sought. Only the nearest neighbours are listed, so longer bonds may be left out. HSE06 often makes so wide a gap too narrow, by a few tenths of an eV or, in the widest, by over 2 eV, so levels may lie further from one edge or both than is given, and one just inside the true gap may be missed. The edges' error also passes into the formation energies of charged states, and of those with a shallow or localised carrier."]}, "run_times": {"this_property": ["Our DFT code, r²SCAN single point, 2 runs (31 atoms): 6 s (36 k-points) and 13 s (144 k-points) on 16 vCPUs (AMD EPYC).", "Our DFT code, r²SCAN single point with band energies, 3 runs (31 atoms, 36 k-points): from 7 s (bands at 15 k-points) to 15 s (bands at 129 k-points) on 16 vCPUs (AMD EPYC), summing to 31 s.", "Our DFT code, HSE06 single point with band energies (31 atoms, 36 k-points, bands at 2 k-points): 2.0 min on 16 vCPUs (AMD EPYC).", "Our DFT code, r²SCAN single point with band energies (31 atoms, 64 k-points, bands at 4 k-points): 9 s on 16 vCPUs (AMD EPYC).", "Our DFT code, r²SCAN DFPT Γ-point phonons, permittivity and Born charges with their ground state (31 atoms, 36 k-points, further k-points of its own for the field's response): 54 s on 16 vCPUs (AMD EPYC).", "pydefect, finite-size charge corrections, 13 runs: 2 to 3 s each on 4 vCPUs (AMD EPYC), summing to 30 s.", "Our DFT code, r²SCAN+rVV10 single point, 3 runs (124 atoms, 1 k-point): from 48 s to 1.9 min (spin-polarised, charged cell) on 4 vCPUs (Intel Xeon), summing to 3.6 min.", "Our DFT code, r²SCAN+rVV10 single point with band energies (31 atoms, 64 k-points, bands at 4 k-points): 18 s on 4 vCPUs (Intel Xeon).", "Its runs, timed or not, include those on the perfect crystal, and any on an element, but not those behind its hull of competing phases."]}}